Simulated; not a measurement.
{"formula": "CsOH·2H2O", "space_group": "Pca2_1", "property": "surface energy and band edges", "of": {"face": "(1 0 0)", "termination": "OH, with H at 0.28 Å and OH at 0.40 Å beneath it as cut"}, "method": {"name": "r²SCAN on a slab, with HSE06 for the band edges that are marked so", "program": "dft", "known_error": "In our tests on ten faces, ionisation energies were on average 0.4 eV off in HSE06 and 0.8 in r²SCAN, and up to 1.1 and 1.7 too low (MgO), and seven faces' affinities 0.3 and 0.4 eV off on average, and up to 0.9 and 1.2; the surface energy is untested."}, "notes": ["The band edges are the crystal's own, and leave out the face's states in the gap.", "The slab is bare and stoichiometric. A learned potential (PET-OMat) chose its cut and starting positions, from which r²SCAN relaxed it, with its middle held. A reconstruction may have been missed.", "The remaining notes are on the crystal's structure and ground state.", "The gap in r²SCAN is typically 20 to 30% too narrow, by our tests."], "caution": "Some of these results are doubtful; see the notes after them.", "structure": {"cell": {"a": 13.205, "b": 6.745, "c": 9.038}, "sites": [["Cs", "4a", 0.0797, 0.0623, 0], ["Cs", "4a", 0.154, 0.4028, 0.3882], ["O", "4a", 0.0093, 0.3114, 0.6728], ["O", "4a", 0.0597, 0.6843, 0.7395], ["O", "4a", 0.1255, 0.5251, 0.0047], ["O", "4a", 0.1448, 0.8955, 0.3614], ["O", "4a", 0.197, 0.1921, 0.6934], ["O", "4a", 0.2287, 0.8069, 0.6252], ["H", "4a", 0.0341, 0.7507, 0.2454], ["H", "4a", 0.0439, 0.5447, 0.7108], ["H", "4a", 0.0719, 0.5864, 0.0708], ["H", "4a", 0.108, 0.5795, 0.9071], ["H", "4a", 0.1267, 0.7213, 0.692], ["H", "4a", 0.1232, 0.2265, 0.686], ["H", "4a", 0.1777, 0.8663, 0.4588], ["H", "4a", 0.1962, 0.8669, 0.2844], ["H", "4a", 0.2051, 0.0529, 0.6644], ["H", "4a", 0.2246, 0.707, 0.0889]], "relaxed_in": "r²SCAN", "starting_structure": "a measured one from the Crystallography Open Database", "slab": {"atoms": 144, "thickness_A": 26.4, "surface_cell": {"a": 6.75, "b": 9.04, "gamma": 90.0}}}, "values": {"surface_energy_J_per_m2": 0.29, "ionisation_energy_eV": 6.67, "electron_affinity_eV": 1.31, "ionisation_energy_hse06_eV": 7.51, "electron_affinity_hse06_eV": 1.08, "gap_at_face_eV": 4.95, "filled_surface_states_above_valence_top_eV": 0.41, "tensile_surface_stress_averaged_over_directions_N_per_m": -0.1, "outer_atoms_move_out_from_slab_middle_A": {"O": -0.35, "H": -0.32}}, "ground_state": {"method": "r²SCAN", "program": "dft", "energy_above_hull_meV_per_atom": 0, "magnetic_order": "none"}, "notes_on_the_results": {"notes": ["Relaxing forms new O–H bonds of 0.96 Å in place of severed ones.", "It moves H atoms by up to 1.1 Å, so the values are of a face that has rearranged, and may no longer end as it was cut.", "The cut breaks 9.8 Cs–O (3.00 to 3.26 Å) and 3.3 O–H (0.97 Å) bonds per nm², besides 3.3 Cs–O (3.54 Å) contacts and 3.3 H···O (1.79 Å) hydrogen bonds, for the two new faces together."]}, "run_times": {"this_property": ["The learned potential PET-OMat, first guess at the structure, which DFT may not use (72 atoms): 16 s on 4 vCPUs (AMD EPYC).", "The learned potential PET-OMat, screening and relaxations of candidate slabs, 7 runs: from 7 s (at most 128 atoms) to 19 min (at most 200 atoms, 6 faces) on 16 vCPUs, summing to 59 min.", "r²SCAN single point, 18 runs: from 10 s (72 atoms, 18 k-points) to 3.6 min (216 atoms, 6 k-points, cell with vacuum) on 16 vCPUs, summing to 21 min.", "r²SCAN relaxation in a fixed cell, 9 runs (cell with vacuum): from 1.7 min (144 atoms, 4 k-points, 16 steps) to 5.1 min (216 atoms, 4 k-points, 10 steps) on 16 vCPUs, summing to 25 min.", "r²SCAN single point with band energies, 5 runs: from 21 s (72 atoms, 12 k-points, bands at 1 k-point) to 5.5 min (216 atoms, 6 k-points, bands at 12 k-points, cell with vacuum) on 16 vCPUs (Intel Xeon), summing to 18 min.", "r²SCAN single point with band energies (72 atoms, 8 k-points, bands at 1 k-point): 37 s on 4 vCPUs (Intel Xeon).", "HSE06 single point (72 atoms, 8 k-points): 52 s on 32 vCPUs (Intel Xeon).", "HSE06 single point, 4 runs (cell with vacuum): from 60 s (72 atoms, 4 k-points) to 3.8 min (144 atoms, 2 k-points) on 16 vCPUs (Intel Xeon), summing to 9.4 min.", "Together these used 36 vCPU-hours.", "These runs were for 6 cuts of its faces together."]}}